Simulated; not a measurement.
{"formula": "CdSnAs2", "space_group": "I-42d", "property": "relaxed structure and ground state", "method": {"name": "PBE", "program": "dft", "in_general": "The crystal is relaxed with density functional theory in a plane-wave PAW code, using PBE, a GGA functional, with spin. DFT starts from a learned potential's guess (PET-MAD or PET-OMat) where that lies near the starting structure, and from the starting structure too where the guess goes far. A few collinear magnetic orders are tried wherever a moment survives, and the relaxation keeps the starting symmetry unless such an order lowers it. All this is at 0 K, for perfectly ordered crystals, without zero-point energy, spin–orbit coupling, a Hubbard U or long-range dispersion forces."}, "structure": {"cell": {"a": 6.215, "c": 12.184}, "sites": [["Cd", "4a", 0, 0, 0], ["Sn", "4b", 0, 0, 0.5], ["As", "8d", 0.2529, 0.25, 0.125]], "relaxed_in": "PBE", "starting_structure": "a calculated one from the Materials Project", "before_relaxation": {"space_group": "I-42d", "cell": {"a": 6.146, "c": 12.042}, "sites": [["Cd", "4a", 0, 0, 0], ["Sn", "4b", 0, 0, 0.5], ["As", "8d", 0.2546, 0.25, 0.125]]}}, "values": {"volume_Å3_per_atom": 29.42, "density_g_per_cm3": 5.38, "formation_energy_eV_per_atom": -0.136, "band_gap_eV": 0.0, "magnetic_order": "none"}, "notes_on_the_results": {"notes": ["Relaxed CdSnAs₂: space group I-42d, 8 atoms in the primitive cell, 29.42 Å³ per atom, 5.38 g/cm³", "Neighbours: Cd has 4 As at 2.68 Å [CdAs₄ tetrahedron]. Sn has 4 As at 2.66 Å [SnAs₄ tetrahedron]. As has 2 Sn at 2.66 Å and 2 Cd at 2.68 Å.", "Formation energy: −0.136 eV per atom, from hcp Cd (space group P6_3/mmc), grey Sn (space group Fd-3m) and grey As (space group R-3m).", "Magnetism: no moments survive from a start with parallel spins.", "Band gap (PBE): none, or under 0.05 eV, as the valence and conduction bands touch or nearly do. They are at most 0.02 eV apart, and the search goes no further. The density of states at the Fermi level, averaged over about 0.1 eV, is under 0.02 per eV per atom."]}, "run_times": {"this_calculation": ["PBE single point, 5 runs (8 atoms): from 4 s (75 k-points, light settings) to 18 s (36 k-points, spin-polarised) on 4 vCPUs, summing to 49 s.", "PBE relaxation (8 atoms, 75 k-points, 5 steps): 34 s on 4 vCPUs (Intel Xeon).", "PBE single point with band energies, 4 runs (8 atoms, 5×5×5 k-mesh): from 8 s (bands at 12 k-points) to 18 s (bands at 61 k-points) on 4 vCPUs, summing to 47 s.", "PBE single point with band energies (8 atoms, 5×5×5 k-mesh, bands at 302 k-points): 18 s on 16 vCPUs (AMD EPYC).", "Together these used 13 vCPU-minutes."]}}